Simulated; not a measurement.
{"formula": "SrSb2O4", "space_group": "C2/m", "property": "refractive index and optical absorption", "method": {"name": "r²SCAN+rVV10 by independent particles, moved to HSE06's gap, without excitons, local fields, phonons or spin–orbit coupling", "program": "dft", "known_error": "In our tests on 54 crystals with direct gaps over 1.2 eV, it missed the refractive index measured below the gap by 3% on average, while Abbe numbers were about a quarter too high, and absorption near the edge was often only half the measured."}, "notes": ["Local fields would lower the index and the absorption most for light polarised perpendicular to its layers. In our tests on four layered semiconductors, that index less the one within the layers was 0.2 to 0.6 too high, so a large birefringence may be half the real one, and a small one many times too small or of the wrong sign. If p, d or f levels of Sb form a band edge, spin–orbit coupling mixes them, which can brighten a weak or forbidden transition, though not one that parity forbids.", "The onsets share the error of HSE06's gap. In our tests on 31 oxides and halides of Zn, Cd, Ga, In, Ge, Sn or Sb, HSE06's gap was nearly always narrower than the measured one, by 0.55 eV on average.", "Coordinates of k are in the reciprocal axes of the conventional cell.", "The remaining notes are on the crystal's structure and ground state.", "The gap in r²SCAN+rVV10 is typically 20 to 30% too narrow, by our tests."], "caution": "The crystal's structure or ground state is in some doubt; see the notes after the results.", "values": {"refractive_index_at_long_wavelengths": 2.01, "electronic_permittivity": 4.04, "refractive_index_at_589_nm": 2.08, "refractive_index_at_589_nm_by_polarisation": {"at 6° from a": 2.01, "nearly perpendicular to the ab plane": 2.05, "along b": 2.16}, "birefringence_at_long_wavelengths": 0.125, "birefringence_at_589_nm": 0.147, "abbe_number": 21, "onset_of_direct_absorption_at_1_per_μm_eV": 4.25, "onset_above_band_gap_eV": 0.29, "onset_of_direct_absorption_at_10_per_μm_eV": 4.41, "direct_absorption_at_589_nm_per_μm": 0, "efficiency_of_an_ideal_solar_cell_0.5_μm_thick_by_direct_absorption_percent": 0.0}, "structure": {"cell": {"a": 19.33, "b": 4.161, "c": 6.302, "beta": 97.08}, "sites": [["Sr", "4i", 0.2437, 0, 0.2526], ["Sb", "4i", 0.0947, 0, 0.8582], ["Sb", "4i", 0.413, 0, 0.7183], ["O", "4i", 0.0986, 0, 0.1835], ["O", "4i", 0.1937, 0, 0.8608], ["O", "4i", 0.3163, 0, 0.605], ["O", "4i", 0.4044, 0, 0.0376]], "relaxed_in": "r²SCAN+rVV10", "starting_structure": "a guess, made by putting other elements into another crystal's structure, and relaxing or resizing it with learned potentials"}, "ground_state": {"method": "r²SCAN+rVV10", "program": "dft", "energy_above_hull_meV_per_atom": 6, "magnetic_order": "none"}, "notes_on_the_results": {"notes": ["Every transition is moved up by 0.73 eV, which makes the least direct gap 4.25 eV, as in HSE06. The band gap in HSE06 is 3.96 eV, and without phonons nothing is absorbed between the two.", "The transition across r²SCAN+rVV10's least direct gap, at a point near k = (0.72, 0, 0.23), is weak: its Kane energy 2|p|²/m is 0.25 eV, as a mean over polarisations. The first transition at that point whose mean Kane energy is 1 eV or more lies 1.86 eV higher.", "The polarisations' onsets lie close together: their spread, from where one reaches 1 per μm to where all do, is 0.07 eV.", "Up to 11 eV, the mean ε₂, smoothed, has peaks of 3.9 at 4.8 eV, 4.9 at 6.6 eV and 4.5 at 9.0 eV.", "The remaining notes are on the crystal's structure and ground state.", "Learned potentials relaxed some other structures of this formula and put them higher, and DFT didn't calculate them, so one may still be lower."]}, "run_times": {"this_property": ["HSE06 single point with band energies (14 atoms, 25 k-points, bands at 9 k-points): 21 s on 16 vCPUs (AMD EPYC).", "r²SCAN+rVV10 single point with independent-particle optics, 2 runs (14 atoms, 80 k-points): 36 s (1 k-point for the optics, 38 empty bands) and 7.8 min (61 empty bands) on 4 vCPUs (AMD EPYC).", "Together these used 39 vCPU-minutes."]}}